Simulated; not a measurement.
{"formula": "La2Ni9Zn", "space_group": "Cmmm", "property": "electric field gradients and quadrupole couplings", "method": {"name": "r²SCAN", "program": "our DFT code", "known_error": "In our tests on 74 crystals, none a known magnet or with a U, 83 quadrupole couplings lay typically 10% from the measured ones, but small ones can be far off, and in four salts with nearly degenerate d orbitals Fe's Mössbauer splittings were mostly 1.6 to 3 times too large."}, "notes": ["The gradients are for atoms at rest. Vzz is the tensor's principal value of largest size. A coupling is the size of eQVzz/h, for the isotope's tabulated quadrupole moment Q (Stone, IAEA, INDC(NDS)-0833, 2021). A site's number counts its element's sites in the structure's order.", "The gradient at Ni1, Ni2, Ni3 and Ni4 is less sure than the known error says. In our repeats of gradients over 0.3 × 10²¹ V/m² that passed our other checks, our DFT code's and VASP's sizes differed by over a quarter at 17 of 48 sites of Ni and 12 of 44 of Ir, against 4% of all others.", "The gradients are those of the magnetic state, whose order, uneven filling of the orbitals or slight distortion can give a site a gradient or an asymmetry that the structure's symmetry forbids. Where it makes a site's atoms differ, the largest is given. An NQR line leaves out the hyperfine field of that order, which would split it.", "The remaining notes are on the crystal's structure and ground state.", "r²SCAN can give a metal moments that are too large, or that the real one lacks, and can choose the wrong order."], "caution": "Some of these results are doubtful; see the notes after them.", "structure": {"cell": {"a": 4.972, "b": 8.628, "c": 7.964}, "sites": [["La", "4k", 0, 0, 0.2397], ["Ni", "2b", 0.5, 0, 0], ["Ni", "4e", 0.25, 0.25, 0], ["Ni", "4f", 0.25, 0.25, 0.5], ["Ni", "8n", 0, 0.3276, 0.2484], ["Zn", "2c", 0.5, 0, 0.5]], "relaxed_in": "r²SCAN", "starting_structure": "a guess, made by putting other elements into another crystal's structure, and relaxing or resizing it with learned potentials"}, "values": {"sites": {"La": {"Vzz_1e21_V_per_m2": 7.29, "asymmetry": 0.07, "Vzz_axis": "along c", "isotope": "139La", "quadrupole_coupling_size_MHz": 36.3, "highest_NQR_line_MHz": 7.78}, "Ni1": {"Vzz_1e21_V_per_m2": -2.2, "asymmetry": 0.27, "isotope": "61Ni", "quadrupole_coupling_size_MHz": 8.64, "highest_NQR_line_MHz": 4.37}, "Ni2": {"Vzz_1e21_V_per_m2": -1.93, "asymmetry": 0.32, "isotope": "61Ni", "quadrupole_coupling_size_MHz": 7.55, "highest_NQR_line_MHz": 3.84}, "Ni3": {"Vzz_1e21_V_per_m2": 2.39, "asymmetry": 0.81, "isotope": "61Ni", "quadrupole_coupling_size_MHz": 9.34, "highest_NQR_line_MHz": 5.16}, "Ni4": {"Vzz_1e21_V_per_m2": -1.45, "asymmetry": 0.51, "isotope": "61Ni", "quadrupole_coupling_size_MHz": 5.68, "highest_NQR_line_MHz": 2.96}, "Zn": {"Vzz_1e21_V_per_m2": 7.23, "asymmetry": 0.83, "isotope": "67Zn", "quadrupole_coupling_size_MHz": 21.3, "highest_NQR_line_MHz": 5.81}}}, "ground_state": {"method": "r²SCAN", "program": "our DFT code", "energy_above_hull_meV_per_atom": 6, "magnetic_order": "ferromagnetic", "kind_of_order_is_decided_in_this_method": false}, "notes_on_the_results": {"notes": ["At Ni1, Ni2, Ni3, Ni4 and Zn, a coarser mesh of k-points may change the gradient by up to a quarter, or by 0.04 × 10²¹ V/m² where it is small.", "Where the asymmetry is near 1, Vzz's sign and axis say little.", "The remaining notes are on the crystal's structure and ground state.", "The magnetic order is undecided, since the lowest states are too close to rank with confidence."]}, "run_times": {"this_property": ["Our DFT code, r²SCAN single point with electric field gradients, 2 runs (12 atoms, spin-polarised): 60 s (600 k-points) and 2.5 min (1,080 k-points) on 16 vCPUs (AMD EPYC)."]}}